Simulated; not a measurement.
{"formula": "Ti2FeCoRh2Al2", "space_group": "P-4m2", "property": "orbital make-up of the electronic states", "method": {"name": "r²SCAN, with Löwdin's projections of the states", "program": "our DFT code", "known_error": "In our tests on 61 crystals, our DFT code and VASP agreed within 0.05 eV on a centre and 1 point on a share nine times in ten, but another choice of orbitals often changes a share by 10 to 60% of itself, and typically moves a centre by 0.1 eV, or by 0.3 for an early metal's d and 0.7 for a metal's p."}, "notes": ["Our DFT code projects the states on free atoms' orbitals, made orthogonal by Löwdin's method, and our own script averages over energy, so counts and shares are approximate.", "A shell's centre is the mean energy of the middle 80% of its filled states, over all its element's atoms, and its marks are the means around their 10% and 90% points. Its count includes its share of the bonds, so a formally empty shell has one too.", "Energies are from the Fermi level, and states are counted down to −12 eV, or −17 for Ti 3d and Al 3p. A shell may have gaps between its marks, so its centre is a mean and needn't be a level. Weight in a distant band can pull a mark far out, and the centre too.", "Densities of states are of both spins, and are converged to about 5%, except beside narrow peaks and in dips. Those at the Fermi level are averaged over about 0.1 eV, so beside a steep edge they take in its tail.", "The rest of the states lies in shells that aren't named, such as most elements' outer s, or in no orbital, as between the atoms. Most metals' empty p shells aren't projected on, so their neighbours' counts and shares take in part of that weight.", "The remaining notes are on the crystal's structure and ground state.", "r²SCAN can give a metal moments that are too large, or that the real one lacks, and can choose the wrong order."], "values": {"filled_shells": {"Ti 3d": {"electrons_per_atom": 2.8, "centre_eV": -2.75, "lower_mark_eV": -5.3, "upper_mark_eV": -1.0}, "Fe 3d": {"electrons_per_atom": 7.0, "centre_eV": -1.77, "lower_mark_eV": -3.6, "upper_mark_eV": -1.1}, "Co 3d": {"electrons_per_atom": 7.9, "centre_eV": -2.33, "lower_mark_eV": -4.1, "upper_mark_eV": -1.2}, "Rh 4d": {"electrons_per_atom": 8.3, "centre_eV": -3.72, "lower_mark_eV": -5.3, "upper_mark_eV": -1.9}, "Al 3p": {"electrons_per_atom": 2.5, "centre_eV": -3.68, "lower_mark_eV": -6.0, "upper_mark_eV": -1.2}}, "states_at_the_fermi_level_per_eV_per_atom": 0.17, "mean_states_per_eV_per_atom_in_ranges_from_the_fermi_level": {"−1.5 to 0 eV": 0.68, "−0.3 to 0 eV": 0.15, "0 to 0.3 eV": 0.21, "0 to 1.5 eV": 0.82}, "shares_at_the_fermi_level_percent": {"Ti 3d": 31, "Rh 4d": 21, "Al 3p": 16, "Co 3d": 14, "Fe 3d": 8, "the rest": 10}, "states_at_the_fermi_level_per_eV_per_atom_of_its_element": {"Ti 3d": 0.21, "Fe 3d": 0.11, "Co 3d": 0.2, "Rh 4d": 0.14, "Al 3p": 0.11}}, "structure": {"cell": {"a": 4.204, "c": 5.951}, "sites": [["Ti", "2g", 0, 0.5, 0.2481], ["Fe", "1a", 0, 0, 0], ["Co", "1c", 0.5, 0.5, 0.5], ["Rh", "1b", 0.5, 0.5, 0], ["Rh", "1d", 0, 0, 0.5], ["Al", "2g", 0, 0.5, 0.7492]], "relaxed_in": "r²SCAN", "starting_structure": "a calculated one from the Open Quantum Materials Database"}, "ground_state": {"method": "r²SCAN", "program": "our DFT code", "energy_above_hull_meV_per_atom": 0, "magnetic_order": "antiferromagnetic"}, "notes_on_the_results": {"notes": ["Within 1.5 eV of the Fermi level the density of states, per eV and atom and averaged over about 0.1 eV, is highest (1.79) at −1.35 eV. It stays above half of that from −2.63 to −0.98 eV, which reaches beyond those 1.5 eV. Within 1.5 eV of the Fermi level it is lowest (0.13) at −0.25 eV."]}, "run_times": {"this_property": ["Our DFT code, r²SCAN single point with density of states (16 atoms, 6×6×6 k-mesh, 11×11×11 k-mesh for the density of states, spin-polarised): 2.0 min on 16 vCPUs (AMD EPYC)."]}}